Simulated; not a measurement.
{"material": "amorphous Al₃O₃N", "defect": "electrons trapped by the film itself, singly and as a closed-shell pair", "method": "These results are calculated by density functional theory, in the hybrid HSE06 unless a key names another functional. The film is modelled by 6 periodic cells, with no surface, which were chosen from 12 for a low energy and a wide gap. First the learned potential PET-MAD-S 1.6 quenched them from the melt at about 60 K/ps, with springs to keep hot anions from pairing. r²SCAN then aged each by keeping whichever of over 100 local disturbances lowered it, and r²SCAN+rVV10 relaxed it to zero stress. Plain r²SCAN then relaxed its atoms once more. Each site is one cell, with the deepest trap that was found in it at each charge. A pair can lie elsewhere than a single carrier, or switch several bonds, so U needn't be one trap's. Our plane-wave PAW DFT code relaxed each charge at fixed volume and spin, first in r²SCAN (500 eV) from distorted starts and from the neighbouring charges' structures, and then in HSE06 (450 eV) from the best of those, at the k-point (¼, ¼, ¼), with Γ too for the band edges. Spin–orbit coupling and zero-point motion are left out. Charged cells have Kumagai and Oba's correction, and vertical levels that of Gake et al., both in our own code, with the film's dielectric constants from perturbation theory in r²SCAN, at Γ in one to three of its cells.", "known_error": "In our tests, mostly on vacancies, H and main-group guests in oxides and nitrides, a site's thermodynamic level in HSE06 moved by 0.05 eV in VASP at the same structures (root mean square), by 0.2 in a cell four times as large, and by 0.2 with 60% more starts, which moved a mean of six sites by 0.1. Most hardly moved, and a few by 1 eV or more. Those starts moved HSE06's vertical levels by 0.4 eV, and formation energies in both HSE06 and r²SCAN by 0.2, apart from two sites in Si₃N₄. Where we compared them, HSE06's gaps of such cells lay from about 1.5 eV under measured ones (SiO₂ and AlN) to about 1 over (Nb₂O₅), so whether a level near an edge is in a real film's gap isn't settled.", "check_against_measurements": "We found no measured level of an identified defect in an amorphous nitride. In HSE06, eleven vertical levels in amorphous oxides were 0.9 eV from measured absorption, photoemission and detrapping energies (root mean square), which misses our bar of 0.6, though an absorption also has the attraction that these leave out. The error in a change was 1.2 eV, against 2.1 for predicting none. HSE06's thermodynamic levels in two silicate glasses failed against redox potentials in melts: under 80% of pairs were in order, and changes were worse than predicting none. A melt compensates each charge and these cells don't, and the errors follow the defect's charge, by about 1 eV for each unit.", "definitions": "A level is the Fermi level at which two relaxed charges are equal in energy, whatever barrier lies between them. A vertical level keeps the atoms of its first charge, and has no attraction between electron and hole. Each method's edges are its own highest filled and lowest empty levels of the same cell with nothing added. They can be tail states, and they and the film's own traps can lie on the miscoordinated atoms that a fast quench leaves. U is the level at which a charge gains an electron less that at which it loses one. A carrier counts as spread if under about half of it lies in a sphere of 15 atoms' volume. So small a cell can't hold a shallow, hydrogen-like state. A state with no unpaired electron is spin-restricted. Each method has its own state of each charge, which is the lowest that it found, except that one with a spread carrier has to be 0.7 eV lower to count. Charges that weren't tried can be lower, as the film itself can trap further carriers. A bond is any contact within 0.45 Å of the covalent radii's sum that no third atom bridges at over 80°.", "charges_tried": ["0", "−1", "−2"], "sites": 6, "levels": [{"charges": "0/−1", "above_valence_edge_in_hse06_ev": {"mean": 4.85, "standard_deviation": 0.33, "sites": 6}, "below_conduction_edge_in_hse06_ev": {"mean": -0.28, "standard_deviation": 0.08, "sites": 6}, "above_valence_edge_by_site_in_hse06_ev": [4.83, 5.09, 5.27, 4.82, 4.8, 4.3], "above_valence_edge_in_r2scan_ev": {"mean": 4.13, "standard_deviation": 0.3, "sites": 6}, "notes_on_hse06": ["At all 6 sites it lies above the conduction edge, so charge −1 is at best metastable."]}, {"charges": "−1/−2", "above_valence_edge_in_hse06_ev": {"mean": 4.18, "standard_deviation": 0.36, "sites": 6}, "below_conduction_edge_in_hse06_ev": {"mean": 0.39, "standard_deviation": 0.52, "sites": 6}, "above_valence_edge_by_site_in_hse06_ev": [4.22, 4.28, 3.56, 4.46, 4.55, 3.99], "above_valence_edge_in_r2scan_ev": {"mean": 3.58, "standard_deviation": 0.39, "sites": 6}, "notes_on_hse06": ["At 2 of the 6 sites it lies above the conduction edge, so charge −2 is at best metastable.", "At 1 of the 6 sites neither charge is the lowest anywhere in the gap."]}, {"charges": "0/−2", "above_valence_edge_in_hse06_ev": {"mean": 4.51, "standard_deviation": 0.21, "sites": 6}, "below_conduction_edge_in_hse06_ev": {"mean": 0.06, "standard_deviation": 0.24, "sites": 6}, "above_valence_edge_by_site_in_hse06_ev": [4.52, 4.68, 4.41, 4.64, 4.67, 4.15], "above_valence_edge_in_r2scan_ev": {"mean": 3.85, "standard_deviation": 0.2, "sites": 6}, "notes_on_hse06": ["At 3 of the 6 sites it lies above the conduction edge, so charge −2 is at best metastable."]}], "vertical_levels": [{"from_charge": "−1", "to_charge": "0", "above_valence_edge_in_hse06_ev": {"mean": 2.93, "standard_deviation": 0.4, "sites": 6}, "below_conduction_edge_in_hse06_ev": {"mean": 1.64, "standard_deviation": 0.2, "sites": 6}, "above_valence_edge_by_site_in_hse06_ev": [2.65, 3.21, 3.49, 2.98, 2.9, 2.36]}, {"from_charge": "−1", "to_charge": "−2", "above_valence_edge_in_hse06_ev": {"mean": 5.65, "sites": 1}, "below_conduction_edge_in_hse06_ev": {"mean": -1.05, "sites": 1}, "above_valence_edge_by_site_in_hse06_ev": [null, null, null, 5.65, null, null], "notes_on_hse06": ["At 5 of the 6 sites there is no value, as a carrier lay away from the defect, the orbital nearest the gap wasn't the defect's, the changed state wasn't found on it, or a calculation failed. The mean leaves such sites out.", "At 1 of the 6 sites it lies within the conduction band."]}, {"from_charge": "−2", "to_charge": "−1", "above_valence_edge_in_hse06_ev": {"mean": 2.43, "standard_deviation": 0.28, "sites": 6}, "below_conduction_edge_in_hse06_ev": {"mean": 2.14, "standard_deviation": 0.31, "sites": 6}, "above_valence_edge_by_site_in_hse06_ev": [2.76, 2.6, 2.16, 2.47, 2.59, 2.02]}], "u_by_charge_in_hse06_ev": {"−1": {"mean": -0.68, "standard_deviation": 0.55, "sites": 6}}, "states_in_hse06": [{"charge": "0", "sites_where_it_is_the_lowest_of_the_charges_tried_somewhere_in_the_gap": 6, "sites_by_unpaired_electrons": {"0": 6}}, {"charge": "−1", "sites_by_where_its_carriers_lie": {"bound": 6}, "sites_where_it_is_the_lowest_of_the_charges_tried_somewhere_in_the_gap": 0, "sites_by_unpaired_electrons": {"1": 6}, "sites_by_element_with_most_spin": {"Al": 6}}, {"charge": "−2", "sites_by_where_its_carriers_lie": {"bound": 6}, "sites_where_it_is_the_lowest_of_the_charges_tried_somewhere_in_the_gap": 3, "sites_by_unpaired_electrons": {"0": 6}}], "film": {"cells": 6, "atoms_in_a_cell": {"Al": 48, "N": 16, "O": 48}, "atoms_of_all_its_cells_by_number_of_bonds_in_r2scan": {"Al": {"4": 186, "5": 93, "6": 9}, "N": {"3": 4, "4": 92}, "O": {"2": 8, "3": 255, "4": 25}}, "density_in_r2scan_rvv10_g_per_cm3": 3.16, "static_dielectric_constant_in_r2scan": 9.03, "electronic_dielectric_constant_in_r2scan": 3.19, "gap_in_hse06_ev": 4.57, "gap_in_r2scan_ev": 3.68}, "run_times": ["a batch of r²SCAN relaxations in our DFT code, 65 runs (112 atoms): 9 to 608 s each on 16 vCPUs (AMD EPYC, Intel Xeon).", "a batch of r²SCAN single points in our DFT code, 6 runs (112 atoms): 9 to 14 s each on 16 vCPUs (AMD EPYC).", "a batch of HSE06 relaxations in our DFT code, 24 runs (112 atoms): 50 to 1,548 s each on 16 vCPUs (AMD EPYC).", "a batch of HSE06 single points in our DFT code, 12 runs (112 atoms): 21 to 245 s each on 16 vCPUs (AMD EPYC)."]}